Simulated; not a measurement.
{"formula": "AgBSe2", "space_group": "C2/c", "property": "Seebeck coefficient against doping and temperature", "of": {"carriers": "electrons"}, "method": {"name": "Boltzmann equation at a constant relaxation time, on HSE06's bands with spin–orbit coupling, as our own script fitted them to its levels and r²SCAN's", "program": "The DFT code and BoltzTraP2 26.3.1", "known_error": "In our only tests with gaps over 1 eV in r²SCAN, on three oxides and TiCoSb, whose gaps reach 2.2 eV, it fell short of all 14 measured coefficients, typically by a third."}, "notes": ["Each mass is that of one parabolic band with as many electrons and the same conductivity or Seebeck coefficient.", "The values without an axis are for grains of all orientations side by side. In so low a symmetry the axes are the conductivity's principal ones, which are found anew at each doping and temperature.", "While one sign of carrier conducts, the coefficient depends on how the relaxation time changes with energy, and not on its length. The second set of values has scattering in proportion to the density of states, which in doped crystals missed measurements by more, nearly always falling short, and sometimes had the wrong sign.", "The highest power factor is sought among the dopings of 10¹⁷ to 10²¹ per cm³ that give the coefficient the carriers' own sign, and leave the Fermi level within 0.5 eV of the gap.", "Doping only moves the Fermi level in the static crystal's bands, which is crude at 10²¹ per cm³. Phonon drag and polarons are left out, and whether the crystal can be so doped or so heated isn't calculated.", "The remaining notes are on the crystal's structure and ground state.", "r²SCAN+rVV10 puts Cu's and Ag's filled d levels too high, so such a compound's gap is typically 0.6 to 1.1 eV too narrow, and can close."], "caution": "The crystal's structure or ground state is in some doubt; see the notes after the results.", "structure": {"cell": {"a": 8.264, "b": 8.425, "c": 5.49, "beta": 124.55}, "sites": [["Ag", "4e", 0, 0.0447, 0.25], ["B", "4e", 0, 0.492, 0.25], ["Se", "8f", 0.16, 0.3693, 0.6454]], "relaxed_in": "r²SCAN+rVV10", "starting_structure": "a calculated one from the Alexandria database"}, "values": {"net_doping_per_cm3": [1e+18, 1e+19, 1e+20, 1e+21], "seebeck_coefficient_microvolt_per_K": {"300 K": [-541, -345, -168, -59], "600 K": [-650, -453, -262, -106], "900 K": [-710, -512, -317, -141]}, "seebeck_coefficient_with_scattering_by_density_of_states_microvolt_per_K": {"300 K": [-461, -268, -105, -40], "600 K": [-575, -378, -192, -69], "900 K": [-642, -444, -252, -97]}, "seebeck_coefficient_by_axis_microvolt_per_K": {"best conducting": {"300 K": [-536, -341, -166, -57], "600 K": [-647, -449, -259, -102], "900 K": [-705, -507, -312, -133]}, "second": {"300 K": [-534, -338, -158, -65], "600 K": [-638, -441, -250, -115], "900 K": [-703, -505, -311, -150]}, "third": {"300 K": [-565, -368, -187, -54], "600 K": [-672, -474, -281, -105], "900 K": [-727, -529, -333, -144]}}, "conductivity_over_relaxation_time_1e18_per_ohm_m_s": {"300 K": [0.048, 0.47, 4.4, 35], "600 K": [0.041, 0.4, 3.9, 34], "900 K": [0.037, 0.37, 3.6, 33]}, "conductivity_over_relaxation_time_by_axis_1e18_per_ohm_m_s": {"best conducting": {"300 K": [0.068, 0.67, 6.2, 48], "600 K": [0.056, 0.56, 5.4, 46], "900 K": [0.05, 0.5, 4.9, 43]}, "second": {"300 K": [0.047, 0.47, 4.3, 29], "600 K": [0.037, 0.37, 3.5, 28], "900 K": [0.032, 0.32, 3.1, 28]}, "third": {"300 K": [0.028, 0.28, 2.9, 27], "600 K": [0.028, 0.28, 2.9, 27], "900 K": [0.028, 0.28, 2.8, 27]}}, "undoped_seebeck_coefficient_microvolt_per_K": {"900 K": 86}, "undoped_seebeck_coefficient_with_scattering_by_density_of_states_microvolt_per_K": {"900 K": 353}, "undoped_seebeck_coefficient_by_axis_microvolt_per_K": {"best conducting": {"900 K": 222}, "second": {"900 K": 124}, "third": {"900 K": -305}}, "undoped_conductivity_over_relaxation_time_1e18_per_ohm_m_s": {"900 K": 8.3e-05}, "undoped_conductivity_over_relaxation_time_by_axis_1e18_per_ohm_m_s": {"best conducting": {"900 K": 0.00011}, "second": {"900 K": 8.7e-05}, "third": {"900 K": 4.8e-05}}, "undoped_carriers_of_each_sign_per_cm3": {"900 K": 1000000000000000.0}, "fermi_level_above_the_conduction_band_bottom_eV": {"300 K": [-0.09, -0.03, 0.04, 0.2], "600 K": [-0.25, -0.13, -0.01, 0.19], "900 K": [-0.44, -0.26, -0.07, 0.16]}, "conductivity_mass_in_electron_masses": {"300 K": [0.59, 0.59, 0.63, 0.82], "600 K": [0.7, 0.7, 0.72, 0.83], "900 K": [0.77, 0.77, 0.78, 0.86]}, "seebeck_mass_in_electron_masses": {"300 K": [1.4, 1.5, 1.6, 2.0], "600 K": [1.7, 1.7, 1.7, 1.9], "900 K": [1.8, 1.8, 1.8, 1.9]}, "highest_power_factor_over_relaxation_time_1e10_W_per_m_K2_s": {"300 K": 13, "600 K": 39, "900 K": 65}, "doping_at_that_power_factor_per_cm3": {"300 K": 2e+20, "600 K": 7e+20, "900 K": 9e+20}, "seebeck_coefficient_at_that_power_factor_microvolt_per_K": {"300 K": -119, "600 K": -128, "900 K": -149}, "gap_of_these_bands_eV": 1.91}, "ground_state": {"method": "r²SCAN+rVV10", "program": "dft", "energy_above_hull_meV_per_atom": 86, "magnetic_order": "none"}, "notes_on_the_results": {"notes": ["The bands are r²SCAN's, corrected by a fit to HSE06's own levels at 41 k-points. Near the edges the fit misses a point that is left out of it by about 3 meV, on average.", "The bands have a gap of 1.91 eV, against a gap of 1.40 eV in r²SCAN with spin–orbit coupling.", "Within 0.3 eV of their bottom, the conduction bands have minima at a point near k = (0.14, 0, −0.55) (2 valleys), at a point near k = (0.28, 1, −0.27) (2 valleys, 0.02 eV higher) and at Γ (one valley, 0.13 eV higher). Here k is in the reciprocal axes of the conventional cell. Valleys with a barrier of under 15 meV between them count as one. Where two bands cross, the interpolation can make the crossing look like a valley.", "The sums count the calculated bands' states within 1.2 eV of the band edges, with BoltzTraP2's limit on the Fermi function's argument (fd._FD_XMAX) set to 60. For the second set, our script finds the mean squared velocity at each energy in bins of 0.005 meV, on up to eight randomly shifted k-meshes.", "BoltzTraP2 interpolated the bands from 600 k-points that symmetry leaves distinct, and misses further points near the edges by about 1 meV. As a check, the sums were repeated with those further points in the interpolation, with other random shifts. That changes the given tables of Seebeck coefficients and conductivities by 1% or less, with a coefficient's size taken as at least 86 μV/K and at most 500.", "The undoped values hang on the gap, and the coefficient above all on the assumption that electrons and holes have the same relaxation time. At 900 K they hold only for a perfect crystal, since a real one's defects can outnumber so few carriers. At 300 and 600 K so few carriers cross the gap that they aren't given.", "The remaining notes are on the crystal's structure and ground state.", "The crystal's relaxation moved far from the starting structure.", "Another structure of this formula, one built by analogy with a form of CuBSe₂, in space group I-42d, lies 41 meV per atom below the crystal."]}, "run_times": {"this_property": ["r²SCAN single point, 2 runs (8 atoms): 7 s (60 k-points) and 13 s (252 k-points) on 4 vCPUs (AMD EPYC).", "r²SCAN single point with band energies, 3 runs (8 atoms, 60 k-points): from 6 s (bands at 10 k-points) to 18 s (bands at 131 k-points) on 4 vCPUs (AMD EPYC), summing to 35 s.", "r²SCAN+SOC single point with band energies, 9 runs (8 atoms, 60 k-points): from 6 s (bands at 10 k-points) to 35 s (bands at 130 k-points) on 16 vCPUs (Intel Xeon), summing to 2.8 min.", "Gaussian-process model of a hybrid's correction to the bands, 3 runs: 1 s each on 4 vCPUs (AMD EPYC), summing to 3 s.", "HSE06+SOC single point with band energies, 2 runs (8 atoms, 3×3×3 k-mesh, light settings): 79 s (bands at 13 k-points) and 91 s (bands at 18 k-points) on 16 vCPUs (Intel Xeon).", "BoltzTraP2, band interpolation and Boltzmann transport, 2 runs (8 atoms, 5 bands): 16 s (640 irreducible k-points) and 18 s (600 irreducible k-points) on 4 vCPUs (AMD EPYC).", "BoltzTraP2, band interpolation and search for valleys (8 atoms, 5 bands, 600 irreducible k-points): 6 s on 4 vCPUs (AMD EPYC).", "Together these used 96 vCPU-minutes."]}}